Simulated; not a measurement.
{"formula": "Sr3Zn4In2", "space_group": "C2/m", "property": "optical response and colour of a metal", "method": {"name": "r²SCAN", "program": "dft", "known_error": "In our tests on 21 metals, its reflectance near 633 nm missed the measured one by 4 percentage points in the median, but by 19 to 28 in copper, TiN and AuAl₂, and in an earlier test by 38 in VN."}, "notes": ["The spectrum is that of independent particles, without local fields or spin–orbit coupling. The free electrons' damping isn't calculated, but taken as 0.1 eV. The transitions between bands are smeared by 0.1 eV, and their lifetimes, which would smooth peaks and dips, are left out.", "A reflectance is a flat surface's at normal incidence, and the colour is that of its mirror reflection in daylight. They and ε are means over polarisations. The film is free-standing and has that mean ε, and the sunlight is AM1.5G. The sphere is far smaller than the wavelength, and a value for a range is a mean over photon energy. The dip is the lowest clear local minimum from 390 to 750 nm, and its place is only rough.", "The lowest plasmon is taken as the first energy at which ε₁ rises through zero with an ε₂ under 2, or under 5 if that zero is sharp. The strongest peak of energy loss can lie far higher. Over 8 eV ε₁ often grazes zero, so the plasmon can be many eV wide, and another zero could have counted. Its energy hasn't been tested against measurement."], "structure": {"cell": {"a": 11.628, "b": 4.729, "c": 9.135, "beta": 109.48}, "sites": [["Sr", "2a", 0, 0, 0], ["Sr", "4i", 0.357, 0, 0.3133], ["Zn", "4i", 0.0842, 0, 0.4236], ["Zn", "4i", 0.2722, 0, 0.9424], ["In", "4i", 0.3505, 0, 0.6869]], "relaxed_in": "r²SCAN", "starting_structure": "a calculated one from the Alexandria database"}, "values": {"unscreened_plasma_energy_of_free_electrons_eV": 3.59, "least_unscreened_plasma_energy_over_polarisations_eV": 3.1, "polarisation_of_plasmon_and_onset": "in the direction in which the crystal conducts best", "lowest_plasmon_eV": 10.79, "interband_onset_eV": null, "reflectance_percent": {"450 nm": 45, "550 nm": 58, "633 nm": 64, "650 nm": 64}, "permittivity_at_633_nm": {"ε1": -9.5, "ε2": 13}, "dip_in_reflectance": {"wavelength_nm": 410, "reflectance_percent": 40}, "interband_ε2": {"0.5 eV": 66, "0.75 eV": 36, "1 eV": 29, "1.25 eV": 29, "1.5 eV": 26, "2 eV": 12, "3 eV": 7.3, "5 eV": 3.9}, "plasmonic_quality_−ε1/ε2_at_633_nm": 0.76, "colour_CIELAB": {"L*": 81, "a*": -1, "b*": 12, "C*": 12}, "sunlight_absorbed_by_an_opaque_piece_percent": 38, "daylight_through_a_10_nm_film_percent": 37, "width_of_hyperbolic_range_eV": 0.0, "absorption_of_a_small_sphere_in_water_um2_per_um3": {"400 to 700 nm": 28, "700 to 1350 nm": 5.5}, "mean_interband_ε2_from_800_to_2500_nm": 34}, "ground_state": {"method": "r²SCAN", "program": "dft", "energy_above_hull_meV_per_atom": 28, "magnetic_order": "none"}, "notes_on_the_results": {"notes": ["The free electrons' plasma energy is 3.59 eV (4.0 along b, 3.6 at 44° from c and 3.1 at 24° from a). The plasmon is given for light polarised in the direction in which the crystal conducts best. That polarisation's ε₁ first rises through zero at 2.93 eV, but with an ε₂ of 6.2 that is too damped to count as a plasmon. The lowest zero that is sharp, or has little loss, is the plasmon at 10.79 eV.", "Up to 8 eV, the mean ε₂ of the transitions between bands has a local peak of 8.8 at 3.4 eV. For light polarised in the direction in which the crystal conducts best, the ε₂ of the transitions between bands is already over 1 at 0.3 eV, the lowest energy that is looked at, so no onset is given. A clear window, in which it stays under 1 just above the plasmon, is looked for only where the plasmon lies under 5 eV.", "At 633 nm, by axis, ε is −13 + 15i at 28° from c, −11 + 12i along b and −3.6 + 9.9i at 48° from a. Depending on the polarisation, the reflectance runs from 51 to 70%, a contrast of 19 points.", "The absorption of a small sphere of it in water has no strong, clear peak between 0.5 and 5 eV, but rises to 127 μm² per μm³ by 5 eV. The sphere's plasmon needs ε₁ near −3.5 and a small ε₂.", "From 2.93 eV to 3.36 eV, ε₁ is negative for one polarisation and positive for another, and that is the widest of several such stretches. But to count as hyperbolic it has to be larger in size than ε₂ in both, and no such range is 0.05 eV wide. Within that stretch it comes nearest at 3.08 eV, where ε is −2.7 + 7.5i perpendicular to the ab plane and 1.3 + 7.7i along b."]}, "run_times": {"this_property": ["r²SCAN single point with independent-particle optics (9 atoms, 288 k-points, 144-point k-mesh for the optics, 134 bands, k·p interpolation between the k-points): 61 s on 16 vCPUs (AMD EPYC)."]}}